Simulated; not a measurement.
{"material": "amorphous Ge₂₁Te₇₉", "family": "selector and phase-change alloys", "design": {"base": "Te", "second": "Ge", "second_percent": 21, "third": null, "third_percent": 0, "fourth": null, "fourth_percent": 0}, "nominal_atomic_percent": {"Ge": 21.0, "Te": 79.0}, "method": "One cell of this glass, which learned potentials quenched from the melt and DFT then relaxed. One cell's values scatter about the glass's. The melts were cooled under a load, which was chosen to bring six trial glasses near their measured densities. So fast a quench leaves more disorder than a real glass has, and the composition may really crystallise or unmix. VASP then calculated the cells in r²SCAN+rVV10 at one k-point, without spin. A cell counts as relaxed if no force is over 0.15 eV/Å. A learned potential proposes how the ions follow a strain or a field, and directions in which it slides are pinned. That can leave one cell's modulus a fifth too high. The moduli are Voigt's averages, an upper bound. Neighbours are counted within 0.4 Å of the sum of their covalent radii but not across four-membered rings, and their means are over the atoms. The mean bond length averages each kind of bond's median. The formation energy is from the elements' crystals and molecules, whose runs had their own cutoff and k-meshes, with no correction. The electrons' responses are plain r²SCAN's. The spectrum is of independent electrons on a finer mesh, with the empty bands raised by HSE06's shift. Tauc's line is fitted where α is 100,000 to 400,000 per cm. The index is at 1550 nm, from that spectrum alone. The index leaves out the defects' absorption, below the Tauc gap or under 0.25 eV in r²SCAN. A nearly gapless cell's index can be a fifth from the others'.", "check_against_measurements": {"summary": "Against measurements on chalcogenide films and glasses, this method's mean error, and its root-mean-square error in a change, were: density 3% low and 4% (32 cases, and 1 with no value); Young's modulus 14% low and 20% (32 cases); index 7% high and 11% (18 cases); dielectric constant κ 4% high and 24% (8 cases, and 2 with no value); Tauc gap 22% low and 29% (27 cases). Over amorphous materials of all sorts, they were 1% high and 2% for 50 bond lengths, and 1% high and 13% for 53 coordination numbers. Between like materials the Tauc gap did no better than predicting no change. There were too few cases to judge dielectric constant κ. No formation energy or thermal conductivity was compared.", "properties": {"density": {"bar": "met", "least_change_taken_as_resolved": "10%"}, "Young's modulus": {"bar": "missed, with an error in a change of 20%, against a bar of 13% and 44% for predicting no change", "least_change_taken_as_resolved": "22%"}, "refractive index": {"bar": "missed, with an error in a change of 11%, against a bar of 3.5% and 22% for predicting no change", "least_change_taken_as_resolved": "13%"}, "mean bond length": {"bar": "missed, with an error in a change of 2.7% among films, against a bar of 2% and 22% for predicting no change", "least_change_taken_as_resolved": "4%"}, "mean coordination number": {"bar": "missed, with an error in a change of 13% (15% among films), against a bar of 10% and 69% for predicting no change", "least_change_taken_as_resolved": "17%"}}, "failed": {"Tauc gap, between like materials": "an error in a change of 29%, against a bar of 9% and 24% for predicting no change"}}, "atoms_in_the_cell": {"Ge": 21, "Te": 79}, "density_g_per_cm3": 5.381, "youngs_modulus_gpa": 18.144, "mean_coordination": 2.54, "mean_bond_length_angstrom": 2.711, "formation_energy_ev_per_atom": 0.087, "bulk_modulus_gpa": 16.394, "shear_modulus_gpa": 6.896, "failures": [], "structure_from_the_learned_potential": {"cubic_cell_side_angstrom": 15.078, "positions_angstrom": {"Ge": [[0.982, 2.521, 13.966], [2.518, 2.304, 8.379], [8.543, 3.657, 3.434], [3.828, 14.474, 7.25], [10.875, 0.846, 8.772], [10.482, 2.696, 0.862], [4.633, 14.741, 1.639], [4.461, 7.391, 1.275], [14.098, 3.138, 4.27], [5.752, 13.475, 8.457], [13.418, 9.544, 6.387], [9.259, 13.927, 6.705], [0.612, 10.519, 3.386], [13.611, 4.969, 11.918], [2.665, 8.567, 13.153], [10.424, 14.284, 12.026], [2.262, 0.452, 4.446], [1.903, 8.565, 6.249], [5.565, 7.018, 5.359], [8.277, 7.498, 2.348], [10.123, 6.262, 11.295]], "Te": [[4.229, 12.191, 1.861], [11.195, 5.258, 1.256], [1.308, 4.314, 5.158], [6.785, 9.138, 13.776], [3.227, 13.182, 5.089], [0.747, 4.111, 7.978], [3.952, 10.778, 13.187], [4.252, 3.531, 9.888], [3.836, 1.841, 6.144], [4.832, 11.939, 10.373], [6.5, 9.372, 4.809], [4.196, 9.659, 8.935], [7.067, 8.556, 10.494], [13.451, 12.895, 1.343], [0.35, 8.606, 11.87], [12.16, 1.196, 14.656], [4.712, 5.613, 3.234], [13.624, 0.675, 2.177], [3.449, 3.37, 14.473], [15.009, 2.748, 11.577], [7.499, 5.828, 6.695], [7.694, 12.691, 2.638], [14.568, 3.953, 0.535], [6.998, 4.104, 1.332], [10.969, 8.666, 11.735], [7.726, 8.612, 7.715], [1.752, 10.604, 7.892], [10.927, 9.073, 14.883], [1.638, 4.879, 2.09], [14.821, 6.329, 13.805], [14.006, 8.75, 2.473], [8.343, 2.703, 14.458], [10.071, 1.597, 3.163], [10.071, 9.491, 2.547], [10.688, 9.4, 8.686], [13.443, 10.143, 8.902], [2.083, 8.242, 0.604], [10.722, 5.265, 8.994], [14.761, 0.542, 4.942], [13.224, 1.906, 8.359], [9.922, 14.174, 14.559], [7.009, 0.041, 10.051], [2.886, 9.456, 4.034], [1.225, 12.516, 1.796], [10.022, 1.612, 11.127], [10.945, 8.967, 5.868], [3.59, 6.469, 11.953], [13.71, 10.211, 0.107], [7.861, 12.054, 13.725], [1.714, 14.916, 8.743], [6.561, 2.433, 8.728], [6.75, 0.198, 3.034], [4.776, 1.703, 12.728], [5.518, 6.361, 14.129], [6.203, 9.308, 1.885], [12.981, 14.309, 11.551], [3.66, 6.891, 7.202], [10.367, 5.499, 3.926], [7.104, 12.552, 6.442], [13.21, 11.636, 12.087], [8.745, 7.213, 14.713], [12.33, 3.509, 6.267], [1.316, 6.764, 9.893], [13.347, 6.096, 9.559], [5.118, 14.415, 14.196], [10.909, 13.294, 8.648], [1.559, 14.462, 12.002], [2.997, 1.629, 2.238], [1.052, 11.783, 12.149], [8.952, 12.318, 11.128], [10.49, 13.095, 2.511], [11.235, 4.565, 12.959], [0.777, 0.016, 14.609], [14.573, 11.672, 5.429], [14.716, 7.356, 5.798], [11.231, 13.189, 5.195], [6.708, 3.398, 5.168], [7.501, 5.936, 11.127], [9.137, 1.47, 6.894]]}}, "structure_relaxed_by_dft": {"cubic_cell_side_angstrom": 15.3, "positions_angstrom": {"Ge": [[0.911, 2.481, 14.098], [2.601, 2.491, 8.465], [8.618, 3.796, 3.398], [3.944, 14.867, 7.277], [11.071, 0.932, 8.935], [10.549, 2.729, 0.778], [4.73, 14.86, 1.323], [4.464, 7.58, 1.242], [14.344, 3.113, 4.294], [5.784, 13.775, 8.543], [13.8, 9.784, 6.723], [9.399, 14.167, 6.849], [0.652, 10.7, 3.53], [13.784, 4.996, 12.039], [2.757, 8.732, 13.376], [10.471, 14.4, 12.262], [2.347, 0.454, 4.378], [2.069, 8.717, 6.318], [5.603, 7.053, 5.376], [8.264, 7.652, 2.508], [10.215, 6.347, 11.254]], "Te": [[3.961, 12.375, 1.684], [11.277, 5.304, 1.087], [1.303, 4.365, 5.268], [7.142, 9.376, 14.024], [3.358, 13.47, 5.156], [0.722, 4.226, 8.079], [3.883, 11.067, 13.384], [4.372, 3.744, 9.925], [3.742, 2.021, 6.098], [4.792, 12.265, 10.475], [6.541, 9.433, 4.795], [4.121, 9.864, 9.295], [7.166, 8.602, 10.252], [13.565, 12.639, 1.249], [0.443, 8.643, 12.049], [12.234, 1.026, 14.937], [4.647, 5.802, 3.188], [13.605, 0.323, 2.306], [3.406, 3.325, 14.481], [14.983, 2.636, 11.776], [7.534, 5.774, 6.675], [8.101, 12.727, 2.57], [14.791, 3.941, 0.465], [7.09, 4.257, 1.291], [11.068, 8.722, 11.923], [8.054, 8.52, 7.668], [1.783, 10.815, 7.977], [11.187, 9.034, 0.297], [1.608, 4.712, 2.114], [15.125, 6.324, 13.888], [14.43, 8.743, 2.672], [8.366, 2.723, 14.654], [10.18, 1.751, 3.164], [10.066, 9.72, 2.782], [11.289, 10.162, 9.417], [14.294, 10.455, 9.192], [2.067, 8.408, 0.59], [10.933, 5.388, 9.003], [15.038, 0.523, 4.935], [13.418, 2.008, 8.51], [10.012, 14.53, 14.818], [6.988, 0.119, 10.204], [3.029, 9.821, 4.178], [1.097, 12.821, 1.969], [10.244, 1.538, 11.366], [11.266, 9.151, 6.797], [3.784, 6.646, 12.256], [14.166, 10.028, 0.16], [7.888, 12.132, 14.071], [1.968, 0.0, 8.965], [6.653, 2.486, 8.782], [6.826, 15.252, 2.812], [4.636, 1.74, 12.597], [5.679, 6.526, 14.376], [6.224, 9.506, 1.901], [13.015, 14.196, 11.732], [3.774, 6.985, 7.285], [10.456, 5.649, 3.79], [7.285, 12.697, 6.679], [13.237, 11.566, 12.387], [8.918, 7.342, 15.034], [12.56, 3.451, 6.309], [1.326, 6.824, 10.035], [13.62, 6.204, 9.688], [5.376, 14.697, 14.081], [11.056, 13.596, 8.832], [1.517, 14.506, 12.274], [3.092, 1.545, 2.086], [1.081, 11.838, 12.657], [8.766, 12.604, 11.419], [10.769, 13.622, 2.627], [11.345, 4.703, 13.019], [0.573, 15.27, 14.798], [14.729, 11.903, 5.494], [15.019, 7.638, 5.903], [11.347, 13.367, 5.346], [6.806, 3.373, 5.13], [7.599, 6.075, 11.256], [9.275, 1.502, 7.071]]}}, "run_times": ["melt and quench on a learned NEP in LAMMPS, and an anneal on PET-MAD-S 1.6, 6 runs (100 atoms): 791 to 817 s each on 4 vCPUs (AMD EPYC).", "r²SCAN+rVV10 relaxation in VASP, 6 runs (100 atoms): 688 to 1,364 s each on 16 vCPUs (AMD EPYC, Intel Xeon).", "a step, with no result, 4 runs: 82 to 168 s each on 16 vCPUs (AMD EPYC, Intel Xeon).", "r²SCAN+rVV10 elastic constants in VASP, 6 runs (100 atoms): 757 to 1,623 s each on 16 vCPUs (AMD EPYC, Intel Xeon).", "HSE06 levels in VASP, 4 runs (100 atoms): 174 to 304 s each on 16 vCPUs (AMD EPYC, Intel Xeon).", "r²SCAN optical spectrum in VASP, 4 runs (100 atoms): 537 to 743 s each on 16 vCPUs (AMD EPYC, Intel Xeon)."]}